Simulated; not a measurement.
{"formula": "Ga8Ge", "space_group": "Fmmm", "property": "surface energy and work function", "of": {"face": "(0 0 1)", "terminations": ["3 Ga, with 3 Ga at 2.49 Å beneath it as cut", "Ga2Ge, with 3 Ga at 2.66 Å beneath it as cut"]}, "method": {"name": "r²SCAN on a slab", "program": "dft", "known_error": "In our r²SCAN tests, work functions were 0.2 eV too low on average and up to 0.7 (37 faces of 16 crystals), and five elements' mean surface energies within 21% of measurement; compounds' are untested."}, "notes": ["The surface stress is rough: in our test on one face of a metal, it went from 0.8 to 1.9 N/m with the mesh and the thickness.", "The cut breaks 9.6 Ga–Ga (2.67 Å) and 4.8 Ga–Ge (2.64 Å) bonds per nm², for the two new faces together.", "The slab's two sides differ, so its energy and stress are their means, and any pair of numbers is in the order of the terminations.", "The slab is bare and stoichiometric. A learned potential (PET-OMat) chose its cut and starting positions, from which r²SCAN relaxed it, with its middle held. A reconstruction may have been missed, and no other thickness was tried."], "caution": "Some of these results are doubtful; see the notes after them.", "values": {"mean_surface_energy_J_per_m2": 0.51, "work_function_eV": [4.14, 4.4], "mean_tensile_surface_stress_averaged_over_directions_N_per_m": 1.1, "outer_atoms_move_out_from_slab_middle_A": [{"Ga": 0.01}, {"Ga": -0.26, "Ge": 0.59}]}, "structure": {"cell": {"a": 2.788, "b": 15.005, "c": 15.614}, "sites": [["Ga", "8h", 0, 0.3342, 0], ["Ga", "8i", 0, 0, 0.1691], ["Ga", "16m", 0, 0.1666, 0.3289], ["Ge", "4a", 0, 0, 0]], "relaxed_in": "r²SCAN", "starting_structure": "a calculated one from the Alexandria database", "slab": {"atoms": 18, "thickness_A": 15.6, "surface_cell": {"a": 2.79, "b": 7.63, "gamma": 79.5}}}, "ground_state": {"method": "r²SCAN", "program": "dft", "energy_above_hull_meV_per_atom": 136, "magnetic_order": "none"}, "notes_on_the_results": {"notes": ["Relaxing forms new Ga–Ga bonds of 2.83 Å in place of severed ones.", "It moves Ga atoms by up to 1.4 Å, so the values are of a face that has rearranged, and may no longer end as it was cut.", "Another cut of this face, which the learned potential puts about as low or lower, wasn't calculated to the end or failed a check.", "The remaining notes are on the crystal's structure and ground state.", "The crystal's relaxation began in space group C2/m with 9 atoms in the primitive cell, and ended within 0.03 Å of the higher symmetry of space group Fmmm."]}, "run_times": {"this_property": ["The learned potential PET-OMat, first guess at the structure, which DFT may not use (9 atoms): 7 s on 4 vCPUs (Intel Xeon).", "The learned potential PET-OMat, screening and relaxations of candidate slabs, 3 runs (at most 112 atoms): from 84 s (1 face) to 18 min (14 faces) on 16 vCPUs, summing to 21 min.", "r²SCAN relaxation in a fixed cell (18 atoms, 65 k-points, cell with vacuum, 4 steps): 69 s on 4 vCPUs (Intel Xeon 6975P-C).", "r²SCAN relaxation in a fixed cell, 5 runs (cell with vacuum): from 80 s (18 atoms, 65 k-points, 11 steps) to 5.2 min (27 atoms, 52 k-points, 15 steps) on 16 vCPUs, summing to 16 min.", "r²SCAN single point, 3 runs: from 68 s (18 atoms, 140 k-points, cell with vacuum) to 1.8 min (9 atoms, 1,440 k-points) on 4 vCPUs, summing to 4.7 min.", "r²SCAN single point, 7 runs: from 21 s (9 atoms, 1,200 k-points) to 1.7 min (36 atoms, 80 k-points, cell with vacuum) on 16 vCPUs (AMD EPYC), summing to 7.6 min.", "Together these used 12 vCPU-hours.", "These runs were for 6 cuts of its faces together."]}}